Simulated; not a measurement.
{"formula": "TiMoN2", "space_group": "P4/mmm", "property": "magnetic moments under pressure", "method": {"name": "r²SCAN, from cells of slightly less and more volume with the shape and atoms relaxed, at 0 K", "program": "dft", "known_error": "In our tests of r²SCAN on three strongly magnetic metals, the net moment's fall with pressure was within 12% of the measured one in two of them, but three times too small in YFe₂, and in 29 crystals whose d ln m/d ln V was 1 or more, another meta-GGA found no magnetic order in half, and typically differed by a factor of two in the rest."}, "caution": "The crystal's structure or ground state is in some doubt; see the notes after the results.", "values": {"log_moment_slope_with_log_volume": 5.42, "hydrostatic_bulk_modulus_GPa": 290}, "structure": {"cell": {"a": 3.03, "c": 4.3}, "sites": [["Ti", "1a", 0, 0, 0], ["Mo", "1d", 0.5, 0.5, 0.5], ["N", "1b", 0, 0, 0.5], ["N", "1c", 0.5, 0.5, 0]], "relaxed_in": "r²SCAN", "starting_structure": "an ordered model of a disordered alloy, made by putting other elements into a structure from the Materials Project or the Crystallography Open Database and relaxing it with the learned potential PET-OMat"}, "ground_state": {"method": "r²SCAN", "program": "dft", "energy_above_hull_meV_per_atom": 195, "magnetic_order": "antiferromagnetic"}, "notes_on_the_results": {"notes": ["With 2% less and more volume (steps of 0.02 in ln V), and the shape and atoms relaxed, in the same magnetic order, the pressure changes by +6.07 and −5.53 GPa, which is a bulk modulus of 290 GPa. Each 1% of volume changes a by 0.34% and c by 0.32%.", "The integral of the spin density's size, which is 0.29 μB per atom, changes by −11.17% when squeezed and by +10.53% when stretched, so d ln m/d ln V is 5.42.", "The remaining notes are on the crystal's structure and ground state.", "Only some starts reach its moments, and DFT often gives such a metal moments that the real one lacks, so this one's may not be real."]}, "run_times": {"this_property": ["r²SCAN relaxation in a fixed cell, 7 runs (8 atoms, 1,024 k-points, spin-polarised, 1 step): 7 to 10 s each on 16 vCPUs (AMD EPYC), summing to 61 s."]}}